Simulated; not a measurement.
{"formula": "Ba2Ag4Zn3Ga", "space_group": "P-4m2", "property": "plasma frequency and Fermi velocity", "method": {"name": "r²SCAN", "program": "The DFT code and BoltzTraP2 26.3.1", "known_error": "In our tests on 28 metals, its plasma frequencies missed the measured ones by 13% in the median and were mostly too high, most of all in the magnets Fe and FeSn, at 1.7 and 2.6 times the measured."}, "notes": ["BoltzTraP2 interpolated the bands from 594 irreducible k-points. The sums over the Fermi surface are at 300 K, without spin–orbit coupling. The plasma frequency is Drude's, unscreened. All electrons are taken to have one mean free path λ, which isn't calculated. Correlations that make electrons heavier are left out."], "structure": {"cell": {"a": 4.746, "c": 10.342}, "sites": [["Ba", "2g", 0, 0.5, 0.2484], ["Ag", "1a", 0, 0, 0], ["Ag", "1b", 0.5, 0.5, 0], ["Ag", "2g", 0, 0.5, 0.6219], ["Zn", "1c", 0.5, 0.5, 0.5], ["Zn", "2g", 0, 0.5, 0.8815], ["Ga", "1d", 0, 0, 0.5]], "relaxed_in": "r²SCAN", "starting_structure": "a calculated one from the Alexandria database"}, "values": {"plasma_frequency_eV": 3.89, "rms_fermi_velocity_1e5_m_per_s": 5.15, "resistivity_times_mean_free_path_1e-16_ohm_m2": 18.4, "lowest_plasma_frequency_eV": 3.29, "highest_plasma_frequency_eV": 4.17, "resistivity_times_mean_free_path_along_best_axis_1e-16_ohm_m2": 16.1, "resistivity_times_mean_free_path_along_worst_axis_1e-16_ohm_m2": 25.5}, "ground_state": {"method": "r²SCAN", "program": "dft", "energy_above_hull_meV_per_atom": 64, "magnetic_order": "none"}, "notes_on_the_results": {"notes": ["The plasma frequency is 4.17 eV in the ab plane and 3.29 along c, with a root mean square of 3.89. On their own k-mesh, these sums have 0.51 states per eV and atom at the Fermi level.", "The resistivity times λ is 16.1 × 10⁻¹⁶ Ω m² in the ab plane and 25.5 along c, with a harmonic mean of 18.4."]}, "run_times": {"this_property": ["r²SCAN single point with band energies (10 atoms, 196 k-points, bands at 40 k-points): 32 s on 4 vCPUs (AMD EPYC).", "r²SCAN single point with band energies, 6 runs (10 atoms, 196 k-points): from 16 s (bands at 105 k-points) to 43 s (bands at 320 k-points) on 16 vCPUs (AMD EPYC), summing to 2.9 min.", "BoltzTraP2, band interpolation and Boltzmann transport, 4 runs (10 atoms, 7 bands): from 3 s (40 irreducible k-points) to 7 s (594 irreducible k-points) on 4 vCPUs (AMD EPYC), summing to 19 s.", "Together these used 50 vCPU-minutes."]}}